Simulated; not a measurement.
{"formula": "Sb2Te2Se", "space_group": "R-3m", "property": "point defect", "of": {"defect": "Te vacancy"}, "method": {"name": "DD-RSH-CAM supercell at one k-point, with the atoms held where r²SCAN+rVV10 left them after a search in PBEsol, and corrected for its size", "program": "VASP 6.6.1, with our DFT code for the band gap and the permittivities, and pydefect 0.10.1 for the correction", "known_error": "Seven anion vacancies' levels were 0.2 eV from measured ones on average."}, "notes": ["Those differ slightly, which adds to the error of any difference between the runs, and can by itself fail a check.", "Charges from +2 to 0 were calculated, in a supercell of 50 atoms whose images lie 11.1 Å apart. There, at one mean-value k-point, away from Γ, VASP relaxed seven defect structures with PBEsol, and then, with r²SCAN+rVV10, the best at each charge that the defect held. A relaxation stops, often at its first step in the second functional, once it is predicted to gain under 4 meV more in the first or 8 meV in the second, and that gain is counted. One that runs out of steps may have up to 50 meV left. The size correction (after Kumagai and Oba) uses a static permittivity of 20 to 151 by axis, from our DFT code's perturbation theory with r²SCAN. That functional gives this crystal a direct gap of only 0.21 eV, so the permittivity is a rough one, from a coarse k-mesh that avoids the points of high symmetry.", "The remaining notes are on the crystal's structure and ground state.", "The ground state's two gaps alone don't show whether spin–orbit coupling has inverted the bands.", "Without spin–orbit coupling, a narrow gap in r²SCAN+rVV10 of a compound of Sb, Te, Hg or Tl can be too wide as well as too narrow.", "With spin–orbit coupling a gap in r²SCAN+rVV10 is usually too narrow, unless the bands are inverted, so it needn't be nearer the real one than the gap without."], "caution": "Some of these results are doubtful; see the notes after them.", "structure": {"cell": {"a": 4.199, "c": 30.499}, "sites": [["Sb", "6c", 0, 0, 0.3919], ["Te", "6c", 0, 0, 0.218], ["Se", "3a", 0, 0, 0]], "relaxed_in": "r²SCAN+rVV10", "starting_structure": "a measured one from the Crystallography Open Database"}, "values": {"host_band_gap_eV": 0.21, "stable_charges": null, "transition_levels": [{"charges": "+2/+1", "above_valence_band_eV": null, "below_conduction_band_eV": null}, {"charges": "+1/0", "above_valence_band_eV": null, "below_conduction_band_eV": null}]}, "ground_state": {"method": "r²SCAN+rVV10", "program": "our DFT code", "energy_above_hull_meV_per_atom": 0, "magnetic_order": "none"}, "notes_on_the_results": {"notes": ["VASP then ran DD-RSH-CAM on two of the defect's structures and on the perfect cell, with the atoms held. Those are the states that were stable in r²SCAN or might become so, and the hybrid hasn't tested any other charge. The valence-band top is the perfect cell's highest level, moved by r²SCAN's step from its k-point to the true top, and the gap of 0.2 eV is DD-RSH-CAM's by our DFT code. These values leave out spin–orbit coupling, which narrows the ground state's gap by 0.11 eV. DD-RSH-CAM's share of exact exchange falls from 100% at short range to 4% at long range, which is the inverse of the crystal's electronic permittivity, and is half way between at 0.4 Å.", "As the Fermi level rises through the gap, the defect's charge seems to go from +2 to +1, then 0. (+2/+1) isn't settled: at a charge of +1, not every starting structure settled in the search for a distortion that traps its electron. (+1/0) isn't settled: at a charge of +1, not every starting structure settled in the search for a distortion that traps its electron. It isn't known whether the defect can turn negative.", "Counting from the valence-band top, the study from r²SCAN+rVV10's energies, in HSE06's gap of 0.3 eV, has (+2/0) unsettled at 0.17 eV.", "At a charge of +2, its 3 nearest Sb (at first 2.98 Å away) move about 0.2 Å outwards.", "The remaining notes are on the crystal's structure and ground state.", "Learned potentials relaxed some other structures of this formula and put them higher, and DFT didn't calculate them, so one may still be lower."]}, "run_times": {"this_property": ["Our DFT code, r²SCAN DFPT permittivity and Born charges with their ground state (5 atoms, 338 k-points, further k-points of its own for the field's response): 42 s on 16 vCPUs (AMD EPYC).", "Our DFT code, RPA@r²SCAN dielectric matrix at one q-point with its ground state (5 atoms, 4 k-points, 648 empty bands, 150 eV screening cutoff): 6 s on 16 vCPUs (AMD EPYC).", "Our DFT code, DD-RSH-CAM single point (5 atoms, 100 k-points): 19 s on 16 vCPUs (AMD EPYC).", "Our DFT code, DD-RSH-CAM's screened stand-in single point with band energies, 4 runs (5 atoms, 100 k-points): from 35 s to 47 s (both of those: bands at 3 k-points) on 16 vCPUs (AMD EPYC), summing to 2.6 min.", "Our DFT code, r²SCAN single point, 2 runs (5 atoms): 6 s (100 k-points) and 8 s (338 k-points) on 4 vCPUs (AMD EPYC).", "Our DFT code, r²SCAN single point with band energies, 4 runs (5 atoms): from 3 s (121 k-points, bands at 4 k-points) to 10 s (169 k-points, bands at 88 k-points) on 4 vCPUs (AMD EPYC), summing to 22 s.", "Our DFT code, HSE06 single point with band energies, 4 runs (5 atoms, 100 k-points): from 37 s (bands at 3 k-points) to 56 s (bands at 4 k-points) on 16 vCPUs (AMD EPYC), summing to 3.1 min.", "Our DFT code, r²SCAN DFPT permittivity and Born charges with their ground state (5 atoms, 64 k-points): 3.5 min on 4 vCPUs (AMD EPYC).", "Our DFT code, r²SCAN DFPT Γ-point phonons with their ground state (5 atoms, 64 k-points): 4.2 min on 4 vCPUs (AMD EPYC).", "pydefect, finite-size charge corrections, 6 runs: 2 to 3 s each on 4 vCPUs, summing to 15 s.", "Its runs, timed or not, include those on the perfect crystal, and the semilocal search for the defect's structures."]}}